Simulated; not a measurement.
{"step": "C2H2* → CHC* + H*", "face": "tetragonal WSi₂(112)", "about": "Part of a network of reactions for the thermal atomic layer deposition of WSi2 on itself. The slab was cut from the crystal at rev-vdW-DF2's lattice (a = 3.226, c = 7.858 Å), and is 8.4 Å thick, with its lowest 57% of atoms held and Si outermost. In rev-vdW-DF2 it had the lowest surface energy of 19 endings of 9 low-index faces that aren't polar, each in its smallest cell, at chemical potentials midway between those of the film's equilibria with its two neighbouring solids. In rev-vdW-DF2's tests of this slab with Cl, CO and an adatom, a finer k-mesh than the energies' moved an energy of adsorption by up to 0.005 eV (0.3%), a wider cell (where the site was the same) by 0.04 eV (2.4%), and more held layers by 0.09 eV (5.5%), where the percentages are of those energies' mean size. Its outer atoms shift off their symmetric places, in patterns that lie within 0.02 eV a cell of one another. The film is taken to be this form of the crystal, though it may grow in another, or be amorphous.", "method": "Plane-wave PAW DFT in our DFT code. rev-vdW-DF2 made the structures and vibrations, from starts that learned potentials proposed, and r²SCAN+rVV10, optB88-vdW and RPBE are single points on those structures. optB88-vdW is close kin to rev-vdW-DF2, so their agreement shows little, and RPBE has no dispersion, so it binds large fragments too weakly. A star marks what is adsorbed. Each fragment is alone in its cell on a clean face, where a film that grows is crowded and rough. Energies are electronic, with no zero-point energy unless they say so. The slab is W24Si60, with its lowest 48 atoms held, in a cell of 1.24 nm² by 25 Å, with a dipole correction. Its k-mesh is 2×2 shifted for structures and 3×3 for energies, which are extrapolated from a Gaussian smearing of 0.2 eV. Each energy had a search for lower electronic states. rev-vdW-DF2's also tested for a magnet, and the other methods have spin only where it found one. Wavenumbers are with the slab held still, so by the reduced mass the stretch of a bond to one of its atoms is too low, by up to about half where that atom is much the lighter. Reactants and products are each at their lowest found, and apart, from runs that aren't among those timed here. Free molecules and solids were relaxed in rev-vdW-DF2 too, in cells and meshes of their own, and each method has one cutoff for them and the slab. Atoms count as bonded within 1.22 times the sum of their covalent radii plus 0.1 Å, and hollows of different stacking aren't told apart.", "search": "The learned potential PET-MAD began 18 scans and 40 guesses with the bonds half made, and refined the lowest, which it also tried at 24 other places. Another learned potential climbed from 32 copies of the lowest tops. DFT tried 1 of the lowest paths, and a lower one may exist. Moves between sites and conformers are taken to be faster than the step. One calculator jumped between all these structures, which is the likely cause of any warning on its trajectory's energy.", "known_errors": ["Against 15 barriers of small molecules on Ru, Rh, Ir and NiAl, derived from measurements (three are those of functionals that match molecular beams, one of them RPBE), the mean absolute error was 0.41 eV (46% of the mean size) in rev-vdW-DF2, 0.50 (55%) in r²SCAN+rVV10, 0.35 (39%) in optB88-vdW and 0.16 (18%) in RPBE. On average rev-vdW-DF2 put the 7 from the gas 0.56 eV (77%) too low, the 5 splittings on the surface 0.29 eV (31%) too low and the 3 recombinations 0.28 eV (22%) too high. In rev-vdW-DF2, 29 differences between them of over 0.2 eV (0.87 on average) were 58% off, and 86% had the right sign. So rev-vdW-DF2 missed our pass mark (0.2 eV and 25%, with differences under 50% off and 85% right in sign). RPBE met it. Trends between faces are barely tested. No measured case had a halogen, a precursor or a large ligand, or was on Mo or a silicide.", "A random 162 steps were searched again on PET-MAD alone, about three times as hard and from another seed. In rev-vdW-DF2 its top was over 0.1 eV lower (about 14% of a typical barrier) in 24, and that much higher in 11. Only 10 of the lower ones were converged saddles that lead to the products, and those were at most 0.5 eV lower.", "As a test of the program alone, VASP made r²SCAN+rVV10 single points on the same structures for 1099 steps of smaller fragments without spin. Its barriers differed from our DFT code's by a mean 0.004 eV (0.6% of their mean size), and by at most 0.03."], "outcome": "The top is a saddle that was converged on DFT's forces, with a negative curvature along its mode. DFT relaxations from its two sides gave the structures before and after it. Those could stop at 0.05 eV/Å, so either may be a shelf and no true minimum.", "top_above_the_reactants_eV": {"rev-vdW-DF2": 0.89, "r²SCAN+rVV10": 0.96, "optB88-vdW": 0.91, "RPBE": 0.91, "range": "0.07 eV, 8% of their mean size (0.07 eV without RPBE)"}, "top_above_the_free_molecule_eV": {"rev-vdW-DF2": -1.38, "r²SCAN+rVV10": -1.6, "optB88-vdW": -1.26, "RPBE": -0.68, "range": "0.92 eV, 75% of their mean size (0.34 eV without RPBE)", "signs": "agree"}, "reaction_energy_eV": {"rev-vdW-DF2": -0.38, "r²SCAN+rVV10": -0.39, "optB88-vdW": -0.41, "RPBE": -0.39, "range": "0.03 eV, 8% of their mean size (0.03 eV without RPBE)", "signs": "agree"}, "rates": {"about": "By transition-state theory, at kT/h over the highest in free energy of the top and the two sides, with no tunnelling, diffusion or count of equivalent paths. Where two fragments meet, a constant is per site, and is to be multiplied by both coverages. The adsorbate's atoms vibrate harmonically on a rigid slab, with imaginary modes and those under 50 cm⁻¹ raised to that, which understates the entropy of what is loosely bound.", "°C": [200, 300, 400], "forward": {"rev-vdW-DF2_zero_point_change_to_the_top_eV": -0.15, "rev-vdW-DF2_prefactor_over_the_top_at_300_°C_per_s": "1.2e+13", "log10_rate_constant_per_s": {"rev-vdW-DF2": [5.0, 6.5, 7.5], "r²SCAN+rVV10": [4.4, 5.9, 7.1], "optB88-vdW": [4.8, 6.3, 7.4], "RPBE": [4.9, 6.4, 7.4], "range": [0.6, 0.6, 0.4], "range_without_RPBE": [0.6, 0.6, 0.4]}}, "backward": {"rev-vdW-DF2_zero_point_change_to_the_top_eV": -0.06, "rev-vdW-DF2_prefactor_over_the_top_at_300_°C_per_s": "1.2e+13", "log10_rate_constant_per_s": {"rev-vdW-DF2": [0.1, 2.4, 4.0], "r²SCAN+rVV10": [-0.8, 1.7, 3.4], "optB88-vdW": [-0.5, 1.9, 3.6], "RPBE": [-0.2, 2.1, 3.8], "range": [0.9, 0.7, 0.6], "range_without_RPBE": [0.9, 0.7, 0.6]}}, "from_the_gas": {"about": "Of an ideal gas that is trapped at every collision, and then either leaves or takes this step, on 15 sites a nm².", "collisions_per_site_and_s_at_10_Pa": [16000.0, 14000.0, 13000.0], "log10_chance_per_collision": {"rev-vdW-DF2": [0.0, 0.0, 0.0], "r²SCAN+rVV10": [0.0, 0.0, 0.0], "optB88-vdW": [0.0, 0.0, 0.0], "RPBE": [0.0, 0.0, 0.0], "range": [0.0, 0.0, 0.0], "range_without_RPBE": [0.0, 0.0, 0.0]}}}, "in_rev-vdW-DF2": {"apart": {"C2H2*": "C to 1 Si and 1 W (×2)", "CHC*": "C to 2 Si and 1 W; C to 1 Si and 1 W", "H*": "H to 1 Si"}, "along_the_path": {"before": {"eV_against_the_top_on_the_structures_mesh": -0.89, "parting_C1–H2_Å": 1.11, "bonded": "C to 1 Si and 1 W (×2)"}, "top": {"eV_against_the_top_on_the_structures_mesh": 0.0, "parting_C1–H2_Å": 1.74, "bonded": "C to 2 Si and 1 W; H to 1 Si; C to 1 Si and 1 W"}, "after": {"eV_against_the_top_on_the_structures_mesh": -0.9, "parting_C1–H2_Å": 2.72, "bonded": "C to 2 Si and 1 W; H to 1 Si; C to 1 Si and 1 W"}}, "at_the_top": {"bonds_to_the_slab_Å": {"C1–Si(s)": [1.83, 2.41], "C1–W(s)": [2.19], "H2–Si(s)": [1.58], "C3–Si(s)": [1.87], "C3–W(s)": [2.31]}, "own_bonds_Å": {"C1–C3": 1.42, "C3–H4": 1.1}, "bader_charge_e": -2.29, "bader_charges_e": {"C1": -1.08, "H2": -0.43, "C3": -0.83, "H4": 0.06}, "work_function_eV": {"clean": 4.63, "with_it": 4.5}, "d_band_centre_of_the_bonded_atoms_when_clean_eV": -0.31, "largest_move_of_a_slab_atom_Å": 0.71, "wavenumbers_cm-1": "917i 280 343 451 496 598 757 765 1102 1208 1715 3010", "structure_Å": "C1 0.00 0.00 0.60; H2 1.49 0.36 1.42; C3 -0.26 -1.35 0.99; H4 0.37 -1.84 1.74; W(s) 0.42 -1.15 -1.22; Si(s) -0.60 1.41 -0.38; Si(s) 2.34 0.28 0.10; Si(s) -1.53 -2.29 -0.01"}}, "notes": ["No barrier was sought between the gas and its adsorbed state."], "run_times": ["a search for a fragment's poses with the learned potential PET-MAD (88 atoms): 138 s on 16 vCPUs (AMD EPYC).", "a search for a step's saddles with the learned potential PET-MAD (88 atoms): 719 s on 16 vCPUs (AMD EPYC).", "rev-vdW-DF2 search for a saddle and its ends in our DFT code, with the learned potential PET-MAD choosing the steps (88 atoms): 332 s on 16 vCPUs (AMD EPYC).", "rev-vdW-DF2 relaxation of a slab in our DFT code (84 atoms): 26 s on 16 vCPUs (AMD EPYC).", "rev-vdW-DF2 single point on a slab in our DFT code, with a search for lower electronic states, 3 runs (84 to 88 atoms): 16 to 170 s each on 16 vCPUs (AMD EPYC).", "r²SCAN+rVV10 single point on a slab in our DFT code, with a search for lower electronic states, 2 runs (84 to 88 atoms): 82 to 315 s each on 16 vCPUs (AMD EPYC, Intel Xeon).", "optB88-vdW single point on a slab in our DFT code, with a search for lower electronic states, 2 runs (84 to 88 atoms): 29 to 45 s each on 16 vCPUs (AMD EPYC).", "RPBE single point on a slab in our DFT code, with a search for lower electronic states, 2 runs (84 to 88 atoms): 19 to 52 s each on 16 vCPUs (AMD EPYC, Intel Xeon).", "searches for saddles and their ends with a learned potential, and not DFT (88 atoms): 12 s on one shared H100.", "rev-vdW-DF2 force constants of an adsorbate by finite differences in our DFT code (88 atoms): 494 s on 16 vCPUs (Intel Xeon)."]}